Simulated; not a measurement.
{"material": "amorphous SiO₂/largely crystalline HfO₂ with an oxide layer of B", "family": "dipole layers between amorphous silica and largely crystalline hafnia", "design": {"dopant": "B", "codopant": null, "share": 50}, "added_cations_1e14_per_cm2": {"B": 7.26}, "method": "Learned potentials made this structure. NEP89 quenched the two films, and PET-MAD relaxed them, and then, with every mass set to 25 u, melted the middle of the stack at 5000 K, held it at 3200 K for 4.5 ps, cooled it to 1400 K in 9 ps and then to 100 K, and relaxed it. r²SCAN at 500 eV (PAW, Γ point, dipole correction) then relaxed it for up to 12 steps, towards 0.12 eV/Å. Atoms tagged 0 stayed where the potentials put them, and those tagged 2 moved as one body. A threshold shift is the vacuum step of a blank, which is the same stack with a layer of HfO₂, less this stack's.", "check_against_measurements": "This method missed its check: for six elements, differences between mean shifts were 0.32 V off, where 0.25 was allowed and predicting no change gives 0.44. That supports a large change's direction, and not its size. The other quantities are unchecked. No measured shift was compared for B.", "limits": "There is no silicon channel, gate metal or fixed charge, and the layer was put at the interface by hand. The potentials have no explicit long-range electrostatics. PET-MAD's energies favour large dipoles more than r²SCAN's do, so it probably exaggerates differences between layers. The slab's free faces can set its gap.", "note": "This is one small glass. Its step scatters by about 0.8 V from glass to glass, so only the mean of many is a prediction. A state's shares are as the DFT code divides it among the atoms, and another division would give other shares.", "caution": "Some of these results are doubtful; see the notes after them.", "zero_of_the_shifts": "The blank only adds HfO₂ to HfO₂, which should shift nothing, yet its vacuum step lies 0.26 ± 0.05 V from that of the stack with no layer, for an unknown cause. So the zero of these shifts is unsure by about that much, and those from the blank were mostly more negative than the measured ones. This layer's mean shift is negative from the blank and positive from the stack with no layer, so the calculation doesn't show which way it moves a threshold.", "threshold_shift_of_all_cells_V": {"mean": -0.07, "standard_error": 0.08, "cells": 127, "mean_from_the_stack_with_no_layer": 0.189}, "r2SCAN": {"vacuum_step_hafnia_less_silica_eV": -0.761, "slab_gap_eV": 4.398, "highest_filled_state_shares": {"O": 0.95, "Si": 0.0, "Hf": 0.05, "B": 0.0}, "lowest_empty_state_shares": {"O": 0.39, "Si": 0.0, "Hf": 0.61, "B": 0.0}, "threshold_shift_V": -0.627, "largest_force_left_eV_per_angstrom": 0.095, "dopants": {"B": {"effective_coordination_number": 3.03, "oxygen_bond_angstrom": 1.378, "share_of_its_oxygens_on_Si": 0.41, "share_of_its_oxygens_on_Hf": 0.5}}, "Si_O_Si_bridges": 43, "oxygens_on_one_Si": 10, "O_O_bonds": 0}, "structure_from_the_learned_potentials": {"cell_angstrom": [10.5, 10.5, 29.0], "elements": "O O O Si O O Si Si O O O O O O Si O O Si Si O O O Si O O Si Si Si Si O O O Si Si O O O O O O O O O Si O Si O O O O O O Si Si Si O Si O Si O Si O O Si O Si Si O O O O O O O Hf O O O Hf O O O Hf O O O O Hf Hf Hf O Hf Hf Hf O Hf Hf O Hf O Hf Hf O O O Hf Hf O O O O O Hf O O O Hf O O O Hf Hf O Hf O Hf Hf O O O O O O O O O Hf O O O O O O O B O O O O O O B B B B B B O O O B O O O", "tags": "00101011101100111000011000001111010101111000110011001100011111110000110021212221121112122211212111211121221221111212221222212111111222112222121211111111111111111111", "positions_angstrom": [[1.993, 1.491, 9.066], [4.124, 2.274, 7.669], [1.066, 9.742, 12.201], [9.264, 4.665, 6.144], [9.088, 9.269, 10.581], [5.684, 2.677, 5.637], [4.434, 10.289, 9.655], [2.596, 2.947, 11.556], [7.759, 0.791, 10.435], [8.797, 4.752, 7.699], [6.579, 9.696, 12.558], [1.115, 5.799, 9.973], [2.145, 7.383, 8.129], [10.11, 0.345, 8.821], [5.994, 5.202, 10.179], [9.836, 8.154, 12.83], [3.136, 3.436, 10.071], [0.971, 0.713, 8.058], [4.201, 2.12, 6.063], [4.209, 0.537, 5.701], [8.827, 8.846, 6.154], [3.978, 2.832, 12.394], [8.669, 10.372, 9.442], [0.707, 1.694, 6.775], [6.186, 9.282, 6.134], [2.077, 8.446, 6.896], [9.853, 7.606, 6.464], [4.667, 9.713, 6.522], [5.194, 2.382, 11.412], [3.845, 9.994, 12.491], [7.082, 5.748, 11.242], [6.594, 4.89, 8.73], [0.854, 7.152, 9.093], [8.328, 4.784, 11.614], [7.365, 2.613, 7.768], [5.688, 3.706, 10.7], [4.688, 10.034, 8.11], [2.911, 9.907, 10.151], [1.051, 6.564, 12.677], [0.821, 8.227, 10.279], [2.026, 1.444, 11.688], [10.065, 7.369, 8.09], [2.804, 2.816, 5.49], [7.881, 3.848, 8.686], [4.753, 1.282, 10.253], [7.89, 3.596, 14.586], [1.689, 9.894, 7.501], [1.978, 3.761, 7.767], [9.533, 5.808, 11.865], [3.206, 5.91, 11.731], [3.549, 8.567, 6.221], [7.71, 10.076, 8.157], [2.502, 10.41, 11.64], [1.632, 5.603, 11.531], [2.926, 2.761, 8.636], [8.186, 3.61, 5.471], [1.425, 3.113, 6.382], [5.393, 9.249, 10.409], [7.363, 0.546, 12.012], [8.699, 0.707, 12.91], [5.17, 9.096, 12.012], [8.007, 3.956, 12.993], [6.325, 1.737, 12.34], [10.378, 8.791, 11.429], [9.304, 6.249, 5.728], [7.235, 2.443, 6.146], [7.643, 9.903, 6.547], [7.726, 0.898, 5.855], [8.504, 3.807, 10.225], [1.477, 4.024, 11.956], [0.268, 4.088, 5.811], [0.856, 7.983, 5.912], [8.316, 4.756, 23.476], [6.906, 8.455, 19.464], [1.772, 3.004, 23.1], [6.236, 7.443, 16.252], [8.314, 1.257, 23.472], [0.3, 10.005, 21.715], [9.687, 8.254, 22.001], [9.152, 10.387, 15.038], [6.844, 0.704, 19.136], [0.298, 3.006, 21.713], [3.307, 6.457, 19.276], [9.555, 10.134, 17.902], [0.711, 5.167, 15.898], [3.023, 10.012, 21.517], [0.662, 8.418, 15.815], [1.773, 10.005, 23.102], [1.773, 6.503, 23.096], [7.023, 6.504, 23.104], [4.303, 1.295, 19.838], [3.096, 2.935, 19.392], [4.439, 8.256, 21.999], [5.179, 9.999, 19.277], [3.067, 8.257, 23.468], [8.279, 9.906, 19.416], [8.38, 6.661, 19.344], [7.202, 5.915, 17.778], [7.019, 3.004, 23.101], [1.495, 10.07, 17.771], [8.246, 2.877, 19.414], [0.063, 8.332, 17.708], [0.624, 1.256, 23.528], [1.759, 2.628, 17.343], [3.067, 4.754, 23.467], [9.686, 1.255, 22.001], [0.426, 1.185, 18.314], [5.876, 8.258, 23.529], [5.549, 3.004, 21.711], [9.758, 6.198, 14.243], [1.556, 1.758, 19.748], [9.709, 2.909, 17.976], [2.863, 9.022, 16.656], [3.025, 6.506, 21.513], [1.933, 4.788, 18.96], [5.551, 6.506, 21.714], [4.434, 1.254, 22.001], [0.626, 4.757, 23.526], [4.002, 3.202, 17.27], [8.274, 10.005, 21.518], [7.022, 10.005, 23.101], [9.685, 4.755, 22.001], [8.317, 8.255, 23.474], [5.739, 4.39, 17.166], [0.626, 8.252, 23.527], [0.386, 4.577, 17.741], [0.321, 9.653, 14.327], [3.941, 7.614, 15.75], [10.099, 6.341, 18.205], [9.62, 8.245, 19.831], [9.025, 4.72, 19.836], [8.273, 6.505, 21.518], [0.301, 6.504, 21.707], [5.874, 4.755, 23.526], [9.418, 1.217, 19.896], [4.412, 9.851, 17.52], [4.438, 4.754, 21.997], [5.873, 1.254, 23.527], [3.02, 3.0, 21.514], [3.065, 1.256, 23.476], [4.279, 4.704, 19.859], [8.271, 3.008, 21.517], [4.26, 8.17, 19.866], [5.553, 10.006, 21.708], [8.621, 0.886, 14.302], [3.052, 1.865, 15.478], [8.384, 7.878, 17.325], [4.85, 6.325, 10.171], [2.469, 10.095, 14.949], [4.813, 7.546, 12.271], [4.59, 6.143, 17.492], [4.914, 7.093, 16.477], [2.94, 2.58, 16.617], [4.279, 6.629, 11.391], [7.297, 7.123, 17.048], [10.155, 6.572, 12.949], [10.086, 5.228, 15.115], [2.065, 7.572, 18.065], [0.905, 1.164, 14.496], [6.631, 3.365, 18.484], [2.141, 0.953, 14.957], [6.549, 4.074, 15.402], [9.144, 4.247, 15.405], [8.026, 1.99, 14.82]]}, "structure_after_r2SCAN": {"cell_angstrom": [10.5, 10.5, 29.0], "elements": "O O O Si O O Si Si O O O O O O Si O O Si Si O O O Si O O Si Si Si Si O O O Si Si O O O O O O O O O Si O Si O O O O O O Si Si Si O Si O Si O Si O O Si O Si Si O O O O O O O Hf O O O Hf O O O Hf O O O O Hf Hf Hf O Hf Hf Hf O Hf Hf O Hf O Hf Hf O O O Hf Hf O O O O O Hf O O O Hf O O O Hf Hf O Hf O Hf Hf O O O O O O O O O Hf O O O O O O O B O O O O O O B B B B B B O O O B O O O", "tags": "00101011101100111000011000001111010101111000110011001100011111110000110021212221121112122211212111211121221221111212221222212111111222112222121211111111111111111111", "positions_angstrom": [[1.993, 1.491, 9.066], [4.124, 2.274, 7.669], [1.014, 9.7, 12.165], [9.264, 4.665, 6.144], [9.059, 9.217, 10.531], [5.684, 2.677, 5.637], [4.411, 10.252, 9.657], [2.589, 2.906, 11.553], [7.765, 0.769, 10.44], [8.797, 4.752, 7.699], [6.546, 9.659, 12.531], [1.13, 5.79, 9.953], [2.145, 7.383, 8.129], [10.11, 0.345, 8.821], [6.014, 5.153, 10.227], [9.787, 8.051, 12.759], [3.143, 3.411, 10.078], [0.971, 0.713, 8.058], [4.201, 2.12, 6.063], [4.209, 0.537, 5.701], [8.827, 8.846, 6.154], [3.969, 2.786, 12.393], [8.667, 10.364, 9.432], [0.707, 1.694, 6.775], [6.186, 9.282, 6.134], [2.077, 8.446, 6.896], [9.853, 7.606, 6.464], [4.667, 9.713, 6.522], [5.19, 2.332, 11.422], [3.81, 9.956, 12.462], [7.102, 5.642, 11.315], [6.615, 4.896, 8.768], [0.854, 7.152, 9.093], [8.364, 4.672, 11.611], [7.365, 2.613, 7.768], [5.688, 3.645, 10.692], [4.688, 10.034, 8.11], [2.877, 9.89, 10.129], [1.056, 6.524, 12.65], [0.814, 8.221, 10.266], [2.005, 1.407, 11.689], [10.065, 7.369, 8.09], [2.804, 2.816, 5.49], [7.881, 3.848, 8.686], [4.754, 1.231, 10.268], [7.9, 3.441, 14.551], [1.689, 9.894, 7.501], [1.978, 3.761, 7.767], [9.583, 5.695, 11.795], [3.21, 5.848, 11.718], [3.549, 8.567, 6.221], [7.71, 10.076, 8.157], [2.459, 10.368, 11.624], [1.641, 5.556, 11.507], [2.926, 2.761, 8.636], [8.186, 3.61, 5.471], [1.425, 3.113, 6.382], [5.337, 9.176, 10.4], [7.35, 0.499, 12.008], [8.696, 0.596, 12.892], [5.137, 9.05, 12.009], [8.096, 3.801, 12.966], [6.328, 1.699, 12.353], [10.338, 8.754, 11.395], [9.304, 6.249, 5.728], [7.235, 2.443, 6.146], [7.643, 9.903, 6.547], [7.726, 0.898, 5.855], [8.52, 3.736, 10.204], [1.466, 3.983, 11.937], [0.268, 4.088, 5.811], [0.856, 7.983, 5.912], [8.296, 4.355, 23.26], [6.871, 8.071, 19.28], [1.752, 2.602, 22.884], [6.199, 7.067, 16.046], [8.294, 0.856, 23.255], [0.28, 9.604, 21.498], [9.666, 7.853, 21.785], [9.088, 10.177, 15.001], [6.823, 0.31, 18.899], [0.278, 2.605, 21.496], [3.269, 6.068, 19.067], [9.568, 9.735, 17.714], [0.767, 4.888, 15.703], [3.003, 9.61, 21.3], [0.611, 8.096, 15.657], [1.752, 9.604, 22.886], [1.752, 6.102, 22.88], [7.003, 6.103, 22.888], [4.281, 0.903, 19.616], [3.075, 2.541, 19.194], [4.418, 7.855, 21.782], [5.158, 9.595, 19.072], [3.046, 7.855, 23.252], [8.249, 9.514, 19.194], [8.361, 6.259, 19.144], [7.137, 5.564, 17.62], [6.999, 2.603, 22.884], [1.519, 9.704, 17.602], [8.24, 2.473, 19.195], [0.064, 7.938, 17.558], [0.604, 0.854, 23.312], [1.735, 2.268, 17.125], [3.047, 4.353, 23.25], [9.666, 0.854, 21.784], [0.413, 0.8, 18.108], [5.855, 7.857, 23.312], [5.528, 2.602, 21.494], [9.744, 6.036, 14.16], [1.536, 1.37, 19.54], [9.693, 2.517, 17.762], [2.836, 8.644, 16.452], [3.005, 6.105, 21.296], [1.888, 4.405, 18.768], [5.531, 6.105, 21.498], [4.414, 0.853, 21.784], [0.605, 4.356, 23.31], [3.974, 2.851, 17.101], [8.254, 9.604, 21.301], [7.002, 9.604, 22.884], [9.664, 4.354, 21.785], [8.297, 7.854, 23.258], [5.686, 4.062, 17.04], [0.606, 7.851, 23.311], [0.36, 4.19, 17.519], [0.24, 9.419, 14.274], [3.896, 7.239, 15.516], [10.066, 5.945, 17.988], [9.598, 7.848, 19.623], [9.023, 4.317, 19.618], [8.253, 6.104, 21.302], [0.281, 6.103, 21.49], [5.854, 4.353, 23.309], [9.404, 0.815, 19.682], [4.402, 9.428, 17.313], [4.417, 4.353, 21.78], [5.852, 0.853, 23.311], [3.0, 2.599, 21.297], [3.045, 0.855, 23.26], [4.279, 4.318, 19.623], [8.25, 2.607, 21.3], [4.23, 7.776, 19.657], [5.533, 9.605, 21.492], [8.624, 0.727, 14.293], [3.076, 1.54, 15.286], [8.335, 7.508, 17.156], [4.892, 6.289, 10.219], [2.395, 9.791, 14.8], [4.782, 7.511, 12.304], [4.534, 5.811, 17.298], [4.871, 6.732, 16.256], [2.93, 2.244, 16.427], [4.285, 6.583, 11.42], [7.245, 6.762, 16.871], [10.16, 6.452, 12.892], [10.096, 5.061, 15.024], [2.045, 7.199, 17.869], [0.844, 0.924, 14.484], [6.635, 2.985, 18.266], [2.106, 0.658, 14.84], [6.49, 3.852, 15.261], [9.084, 4.17, 15.416], [8.094, 1.852, 14.828]]}, "notes_on_the_results": {"known_limit": "The melt's height was fixed by an assumed volume for each oxide, mostly near its crystal's, so the added thickness largely repeats that input, and says little about which volumes suit a glass. Also, the blank's own HfO₂ opens about two Si–O–Si bridges a cell, and leaves about four more oxygens on one Si, so a gain in bridges against the blank needn't mean that a layer makes any. "}, "run_times": ["melt and quench of 2 cells with the learned potential PET-MAD, 64 runs (164 atoms): 2,351 to 4,803 s each on 4 vCPUs (AMD EPYC, Intel Xeon).", "r²SCAN relaxation, 128 runs (164 atoms): 96 to 655 s each on 16 vCPUs (AMD EPYC, Intel Xeon).", "HSE06 single point, 4 runs (164 atoms): 414 to 902 s each on 16 vCPUs (AMD EPYC, Intel Xeon)."]}